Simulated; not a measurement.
{"formula": "PbPtO2", "space_group": "Imma", "property": "relaxed structure and formation energy", "method": {"name": "r²SCAN", "program": "dft", "known_error": "On oxides and halides in our tests, it missed measured formation enthalpies by 0.07 eV per atom and volumes by 1% on average. Its competing phases and elements may have used any of our builds. Put on one zero, their energies agreed within 0.13 meV per atom in nine of ten, but about one magnetic run in fifty ended in another state."}, "notes": ["A learned potential took the relaxation's first steps, and DFT finished it. No distortion of lower symmetry was looked for, except any that an order of spins or orbitals brings, so the crystal may be unstable against one.", "The values with spin–orbit coupling rest on a further run, with no atom moved. All the others leave it out. In our tests on four compounds of Pb, formation energies lay 0.12 eV per atom below measured enthalpies on average without the coupling, and 0.03 below with it.", "The hull is built from a list of measured and predicted phases of these elements, in the same method. Most of those were relaxed by a learned potential and then loosely by DFT, which in a few left the potential's cell as it was.", "In our tests the cohesive energies of 22 transition metals missed by 0.4 eV per atom on average, and a compound carries its elements' errors in proportion.", "Without spin–orbit coupling, which lowers free atoms of Tl, Pb, Bi and Po, the cohesive energy is too high.", "The formation energy is relative to fcc Pb, fcc Pt and O₂ molecules.", "Our list of phases has no other structure of this formula, so none was compared.", "Its two gaps alone don't show whether spin–orbit coupling has inverted the bands.", "With spin–orbit coupling a gap in r²SCAN is usually too narrow, unless the bands are inverted, so it needn't be nearer the real one than the gap without."], "caution": "Some of these results are doubtful; see the notes after them.", "structure": {"cell": {"a": 5.424, "b": 9.566, "c": 4.753}, "sites": [["Pb", "4e", 0, 0.25, 0.4733], ["Pt", "4a", 0, 0, 0], ["O", "8g", 0.25, 0.5995, 0.25]], "relaxed_in": "r²SCAN", "before_relaxation": {"source": "a calculated one from the Alexandria database", "space_group": "Imma", "cell": {"a": 5.488, "b": 9.684, "c": 4.808}, "sites": [["Pb", "4e", 0, 0.25, 0.4719], ["Pt", "4a", 0, 0, 0], ["O", "8g", 0.25, 0.5991, 0.25]]}}, "values": {"formation_energy_eV_per_atom": -0.907, "energy_above_hull_meV_per_atom": 10, "cohesive_energy_eV_per_atom": 4.45, "band_gap_eV": 0.39, "gap_is_direct": true, "least_direct_gap_eV": 0.39, "density_g_per_cm3": 11.69, "volume_Å3_per_atom": 15.42, "magnetic_order": "none", "formation_energy_with_spin_orbit_eV_per_atom": -0.843, "band_gap_with_spin_orbit_eV": 0.27, "least_direct_gap_with_spin_orbit_eV": 0.27, "dimensions_of_bonding": 3, "is_polar": false, "nearest_neighbours_Å": {"Pt–O": 2.04, "Pb–O": 2.38}, "neighbours": {"Pb": "4 O at 2.38 Å [PbO₄, all to one side, with angles of 70, 75 and 113°]", "Pt": "4 O at 2.04 Å [PtO₄ square, angles 83 to 97°]", "O": "2 Pt at 2.04 Å (124° apart) and 2 Pb at 2.38 Å"}, "shortest_distances_of_other_pairs_Å": {"Pb–Pt": 3.28, "Pb–Pb": 3.44, "Pt–Pt": 3.61}, "lowest_mixture_of_other_formulas": [{"formula": "PbPt2O4", "space_group": "P-1", "share_of_atoms": 0.583, "formation_energy_eV_per_atom": -0.858, "structure_is_from": "the Materials Project"}, {"formula": "PbO", "space_group": "P4/nmm", "share_of_atoms": 0.333, "formation_energy_eV_per_atom": -1.248, "structure_is_from": "the Materials Project"}, {"formula": "Pt", "share_of_atoms": 0.083}], "energy_above_that_mixture_meV_per_atom": 10}, "notes_on_the_results": {"notes": ["With a gap as narrow as this crystal's, r²SCAN can put the wrong valley lowest, as it does in Ge.", "Through its 4 O, Pb shares edges with 2 Pb and 2 Pt, and corners with 4 Pt. Through its 4 O, Pt shares edges with 2 Pb, and corners with 4 Pb and 4 Pt (Pt–O–Pt 124°).", "The relaxed crystal is itself among the listed phases, one built by analogy with a form of PbPdO₂.", "No moments survive from a start with parallel spins.", "The band gap is direct, at the zone-boundary point k = (0, 1, 0). Here k is in the reciprocal axes of the conventional cell.", "In r²SCAN, a gap as narrow as this crystal's is often half the real one, or less."]}, "run_times": {"relaxation_and_ground_state": ["The learned potential PET-MAD, first guess at the structure, which DFT may not use (8 atoms): 9 s on 4 vCPUs (AMD EPYC).", "r²SCAN single point, 6 runs (8 atoms): from 4 s (120 k-points, light settings) to 14 s (384 k-points) on 4 vCPUs (Intel Xeon), summing to 59 s.", "r²SCAN relaxation (8 atoms, 144 k-points, 6 steps): 20 s on 4 vCPUs (Intel Xeon).", "r²SCAN single point with band energies, 2 runs (8 atoms, 200 k-points): 12 s (bands at 14 k-points) and 32 s (bands at 181 k-points) on 4 vCPUs (Intel Xeon).", "r²SCAN+SOC single point with band energies (8 atoms, 120 k-points, bands at 10 k-points): 11 s on 4 vCPUs (Intel Xeon).", "r²SCAN+SOC single point with band energies (8 atoms, 120 k-points, with a search for the band edges over many further k-points): 11 s on 16 vCPUs (Intel Xeon).", "Together these used 12 vCPU-minutes."]}}